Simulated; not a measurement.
{"formula": "LaRhSi", "space_group": "P2_1/c", "property": "Bader charges", "method": {"name": "r²SCAN, with Bader's analysis of the density", "program": "our DFT code", "known_error": "In our tests on over 100 crystals, our DFT code's and VASP's mean charges of an element differed by 0.01 e in the median, and by about 0.3 e at most, in perchlorates, where our DFT code's match a calculation with all the electrons."}, "notes": ["A Bader charge is not an oxidation state: in a salt it's usually smaller, and in an alloy it also counts how the atoms share the space.", "Our own script averages the atoms' charges, and gives any maximum of the density on a bond between two like atoms of a non-metal or metalloid to those atoms.", "Electrons between the atoms, as in an electride, count as an atom's unless the density has a maximum there."], "values": {"mean_charges_e": {"La": 1.49, "Rh": -1.36, "Si": -0.12}, "mean_basin_volumes_Å3": {"La": 22.2, "Rh": 22.7, "Si": 19.1}}, "structure": {"cell": {"a": 6.074, "b": 6.392, "c": 7.754, "beta": 121.75}, "sites": [["La", "4e", 0.2084, 0.1353, 0.4044], ["Rh", "4e", 0.3652, 0.6069, 0.3134], ["Si", "4e", 0.272, 0.6292, 0.5754]], "relaxed_in": "r²SCAN", "starting_structure": "a calculated one from the Alexandria database"}, "ground_state": {"method": "r²SCAN", "program": "our DFT code", "energy_above_hull_meV_per_atom": 22, "magnetic_order": "none"}, "notes_on_the_results": {"notes": ["The remaining notes are on the crystal's structure and ground state.", "The crystal lies 22 meV per atom above another structure of this formula, one from the Materials Project in space group P2_13."]}, "run_times": {"this_property": ["Our DFT code, r²SCAN single point with Bader charges (12 atoms, 336 k-points): 27 s on 16 vCPUs (AMD EPYC)."]}}